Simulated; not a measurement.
{"formula": "Ir2S3", "space_group": "Pbcn", "property": "phonon spectrum", "method": {"name": "harmonic phonons by finite displacements in r²SCAN", "program": "The DFT code for the forces and phonopy 4.13 for the interpolation, with our own scripts for the force constants and sums", "known_error": "In our tests of r²SCAN on insulators without moments, the highest optical frequency at Γ, without any longitudinal shift, was typically 1.3% from the measured one (91 crystals) and the entropy at 298 K 1.2% (62), with nine in ten within about 6 and 4%, but one soft polar mode was 30% too low."}, "notes": ["The force constants are from frozen waves at 8 distinct wavevectors, on a superlattice that is at least 12 Å across.", "The LO–TO splitting is from Born charges and ε∞ found by perturbation theory with r²SCAN.", "The sums over the modes are given whether or not the crystal survives to each temperature, and leave out anharmonicity and thermal expansion.", "An instability between the calculated wavevectors could be missed, as could a weak one to a uniform strain.", "The Debye temperature is that of a Debye spectrum with the same mean frequency, and can lie far from the usual one, which rests on the sound waves.", "The dispersion's lines are in the reciprocal axes of the conventional cell, and run from Γ up to the wave that doubles the primitive cell. A point with * is interpolated, which is least sure for the lowest branches, and can make a real mode imaginary. At ζ = 0 the longitudinal modes have their shift for that direction.", "Wavevectors q are in the reciprocal axes of the conventional cell.", "The values leave out spin–orbit coupling."], "values": {"has_imaginary_modes": false, "highest_frequency_cm-1": 471, "optical_frequencies_at_gamma_cm-1": [93, 104, 121, 125, 128, 129, 131, 140, 146, 147, 150, 152, 157, 160, 168, 172, 174, 176, 178, 182, 187, 303, 304, 307, 313, 318, 330, 331, 336, 340, 341, 345, 350, 353, 360, 364, 365, 365, 368, 370, 372, 373, 375, 377, 385, 386, 393, 396, 397, 404, 422, 427, 432, 442, 442, 460, 471], "frequencies_at_zone_boundary_cm-1": {"q = (1/2, 0, 0)": [56, 56, 62, 62, 99, 99, 130, 130, 137, 137, 142, 142, 151, 151, 162, 162, 170, 170, 172, 172, 175, 175, 175, 175, 300, 300, 302, 302, 329, 329, 332, 332, 349, 349, 352, 352, 354, 354, 360, 360, 363, 363, 367, 367, 378, 378, 379, 379, 391, 391, 398, 398, 407, 407, 435, 435, 437, 437, 464, 464], "q = (0, 0, 1/2)": [77, 77, 88, 88, 118, 118, 128, 128, 133, 133, 134, 134, 149, 149, 151, 151, 160, 160, 162, 162, 176, 176, 184, 184, 306, 306, 321, 321, 326, 326, 330, 330, 340, 340, 353, 353, 354, 354, 363, 363, 365, 365, 372, 372, 377, 377, 377, 377, 394, 394, 407, 407, 408, 408, 418, 418, 446, 446, 449, 449], "q = (0, 1/2, 0)": [81, 81, 93, 93, 120, 120, 131, 131, 132, 132, 139, 139, 150, 150, 151, 151, 162, 162, 163, 163, 171, 171, 178, 178, 305, 305, 320, 320, 322, 322, 334, 334, 334, 334, 349, 349, 355, 355, 356, 356, 363, 363, 369, 369, 380, 380, 384, 384, 385, 385, 395, 395, 416, 416, 430, 430, 442, 442, 459, 459], "q = (1/2, 1/2, 0)": [98, 98, 103, 103, 110, 110, 115, 115, 136, 136, 138, 138, 150, 150, 157, 157, 166, 166, 167, 167, 169, 169, 174, 174, 303, 303, 314, 314, 334, 334, 335, 335, 337, 337, 348, 348, 350, 350, 354, 354, 364, 364, 367, 367, 378, 378, 380, 380, 390, 390, 391, 391, 414, 414, 418, 418, 442, 442, 460, 460], "q = (1/2, 0, 1/2)": [101, 101, 101, 101, 107, 107, 107, 107, 135, 135, 135, 135, 152, 152, 152, 152, 168, 168, 168, 168, 174, 174, 174, 174, 313, 313, 313, 313, 328, 328, 328, 328, 343, 343, 343, 343, 359, 359, 359, 359, 369, 369, 369, 369, 372, 372, 372, 372, 396, 396, 396, 396, 417, 417, 417, 417, 447, 447, 447, 447], "q = (1/2, 1/2, 1/2)": [108, 108, 108, 108, 117, 117, 117, 117, 130, 130, 130, 130, 141, 141, 141, 141, 163, 163, 163, 163, 171, 171, 171, 171, 309, 309, 309, 309, 317, 317, 317, 317, 348, 348, 348, 348, 355, 355, 355, 355, 372, 372, 372, 372, 386, 386, 386, 386, 402, 402, 402, 402, 416, 416, 416, 416, 455, 455, 455, 455], "q = (0, 1/2, 1/2)": [109, 109, 109, 109, 116, 116, 116, 116, 131, 131, 131, 131, 141, 141, 141, 141, 154, 154, 154, 154, 174, 174, 174, 174, 302, 302, 302, 302, 322, 322, 322, 322, 347, 347, 347, 347, 359, 359, 359, 359, 373, 373, 373, 373, 387, 387, 387, 387, 404, 404, 404, 404, 421, 421, 421, 421, 455, 455, 455, 455]}, "dispersion_cm-1": {"(ζ, 0, 0)": {"ζ = 0": [0, 0, 0, 94, 104, 121, 125, 128, 129, 131, 140, 146, 147, 151, 152, 157, 160, 168, 171, 174, 176, 178, 182, 187, 303, 304, 307, 313, 318, 331, 331, 336, 340, 341, 347, 350, 353, 360, 365, 365, 367, 368, 370, 372, 373, 375, 377, 385, 386, 393, 396, 397, 404, 427, 427, 432, 442, 442, 460, 471], "ζ = 1/4*": [28, 31, 55, 83, 90, 119, 127, 130, 131, 133, 144, 146, 148, 150, 155, 157, 167, 168, 172, 173, 173, 176, 180, 184, 301, 303, 304, 307, 324, 330, 333, 338, 338, 342, 347, 352, 359, 360, 361, 364, 364, 365, 369, 371, 373, 374, 382, 382, 388, 394, 397, 398, 401, 418, 429, 433, 440, 442, 461, 469], "ζ = 1/2": [56, 56, 62, 62, 99, 99, 130, 130, 137, 137, 142, 142, 151, 151, 162, 162, 170, 170, 172, 172, 175, 175, 175, 175, 300, 300, 302, 302, 329, 329, 332, 332, 349, 349, 352, 352, 354, 354, 360, 360, 363, 363, 367, 367, 378, 378, 379, 379, 391, 391, 398, 398, 407, 407, 435, 435, 437, 437, 464, 464]}, "(0, ζ, 0)": {"ζ = 0": [0, 0, 0, 93, 104, 121, 125, 128, 129, 131, 140, 146, 147, 151, 152, 157, 160, 168, 171, 174, 176, 178, 182, 187, 303, 304, 307, 313, 318, 330, 331, 336, 340, 341, 345, 350, 353, 360, 364, 365, 365, 368, 370, 372, 373, 375, 377, 386, 393, 394, 396, 397, 404, 422, 427, 432, 442, 442, 460, 471], "ζ = 1/4*": [43, 49, 77, 104, 112, 116, 119, 121, 134, 135, 136, 143, 146, 149, 155, 159, 163, 169, 170, 172, 174, 174, 176, 177, 302, 305, 312, 316, 322, 323, 336, 337, 341, 342, 345, 347, 351, 351, 360, 361, 364, 366, 369, 372, 373, 379, 385, 388, 389, 393, 394, 401, 405, 418, 428, 432, 438, 442, 460, 467], "ζ = 1/2": [81, 81, 93, 93, 120, 120, 131, 131, 132, 132, 139, 139, 150, 150, 151, 151, 162, 162, 163, 163, 171, 171, 178, 178, 305, 305, 320, 320, 322, 322, 334, 334, 334, 334, 349, 349, 355, 355, 356, 356, 363, 363, 369, 369, 380, 380, 384, 384, 385, 385, 395, 395, 416, 416, 430, 430, 442, 442, 459, 459]}, "(0, 0, ζ)": {"ζ = 0": [0, 0, 0, 93, 104, 121, 125, 128, 129, 132, 140, 146, 147, 151, 152, 157, 160, 168, 171, 174, 176, 178, 182, 187, 303, 304, 307, 313, 318, 330, 331, 336, 340, 342, 345, 350, 353, 360, 364, 365, 365, 370, 372, 373, 375, 375, 377, 385, 386, 393, 396, 397, 404, 422, 427, 432, 442, 442, 460, 471], "ζ = 1/4*": [39, 48, 73, 107, 108, 116, 119, 120, 125, 132, 144, 144, 147, 150, 150, 158, 161, 166, 167, 172, 172, 174, 183, 186, 302, 306, 314, 317, 317, 330, 331, 338, 341, 346, 347, 348, 350, 358, 360, 363, 368, 370, 371, 372, 375, 375, 381, 382, 386, 397, 398, 402, 405, 419, 426, 427, 431, 442, 459, 463], "ζ = 1/2": [77, 77, 88, 88, 118, 118, 128, 128, 133, 133, 134, 134, 149, 149, 151, 151, 160, 160, 162, 162, 176, 176, 184, 184, 306, 306, 321, 321, 326, 326, 330, 330, 340, 340, 353, 353, 354, 354, 363, 363, 365, 365, 372, 372, 377, 377, 377, 377, 394, 394, 407, 407, 408, 408, 418, 418, 446, 446, 449, 449]}}, "density_of_states": {"bin_width_cm-1": 25, "percent_of_modes": [0, 0, 1, 3, 8, 11, 14, 3, 0, 0, 0, 0, 9, 10, 15, 10, 7, 5, 4]}, "mean_frequency_cm-1": 279, "mean_frequency_by_element_cm-1": {"Ir": 156, "S": 360}, "debye_temperature_of_the_mean_frequency_K": 535, "widest_gap_cm-1": 113, "branch_groups": [{"branches": 24, "range_cm-1": [0, 187], "kinetic_energy_percent": {"Ir": 92}}, {"branches": 36, "range_cm-1": [300, 471], "kinetic_energy_percent": {"S": 95}}], "zero_point_energy_meV_per_atom": 51.8, "vibrational_free_energy_meV_per_atom": {"50 K": 52, "100 K": 50, "200 K": 39, "298 K": 20, "600 K": -79, "1000 K": -267}, "vibrational_entropy_J_per_K_mol_atoms": {"50 K": 1.3, "100 K": 5.5, "200 K": 15.0, "298 K": 22.7, "600 K": 38.7, "1000 K": 51.1}, "isochoric_heat_capacity_J_per_K_mol_atoms": {"50 K": 3.4, "100 K": 9.4, "200 K": 17.7, "298 K": 21.1, "600 K": 23.9, "1000 K": 24.6}, "isochoric_specific_heat_at_298_K_J_per_g_K": 0.219, "mean_on_site_force_constant_N_per_m": {"Ir": 324, "S": 255}, "rms_displacement_along_one_axis_at_298_K_Å": {"Ir": 0.05, "S": 0.057}, "rms_displacement_along_one_axis_at_0_K_Å": {"Ir": 0.025, "S": 0.04}, "rms_displacement_by_axis_at_298_K_Å": {"Ir": {"a": 0.051, "b": 0.049, "c": 0.051}, "S": {"a": 0.057, "b": 0.056, "c": 0.057}}}, "measured": ["Measured: heat capacity 26.122 cal/(mol K), or 21.859 J/(K·mol of atoms) (298 K).", "Measured: heat capacity 26.122 cal/(mol K) (298 K).", "Measured: standard entropy 23.2 cal/(mol K), or 19.4 J/(K·mol of atoms) (298 K).", "Measured: standard entropy 97 J/(mol K) (orthorhombic)."], "structure": {"cell": {"a": 8.502, "b": 6.027, "c": 6.167}, "sites": [["Ir", "8d", 0.1078, 0.2493, 0.0297], ["S", "4c", 0, 0.5452, 0.25], ["S", "8d", 0.1502, 0.1093, 0.391]], "relaxed_in": "r²SCAN", "starting_structure": "a calculated one from the Materials Project"}, "ground_state": {"method": "r²SCAN", "program": "dft", "energy_above_hull_meV_per_atom": 0, "magnetic_order": "none"}, "notes_on_the_results": {"notes": ["The optical frequencies at Γ are without the shift of the longitudinal modes, which takes none above the highest.", "The zone's boundary is listed only where a wave doubles the cell. The softest mode there has 81% of its kinetic energy on Ir and 19% on S, and moves the atoms mostly along c.", "The remaining notes are on the crystal's structure and ground state.", "At its size, the gap in r²SCAN is typically 20 to 40% too narrow, by our tests, and can be under half the real one."]}, "run_times": {"this_property": ["r²SCAN single point (20 atoms, 128 k-points): 30 s on 4 vCPUs (AMD EPYC).", "r²SCAN single point, 72 runs: from 20 s (20 atoms, 128 k-points) to 1.9 min (40 atoms, 64 k-points) on 16 vCPUs, summing to 61 min.", "r²SCAN DFPT permittivity and Born charges with their ground state (20 atoms, 72 k-points, further k-points of its own for the field's response): 71 s on 16 vCPUs (AMD EPYC).", "phonopy, phonon spectrum and thermal properties from given force constants (20 atoms): 5 s on 4 vCPUs (AMD EPYC).", "phonopy, phonon density of states from given force constants (20 atoms): 3 s on 4 vCPUs (AMD EPYC).", "phonopy, phonon dispersion from given force constants (20 atoms): 2 s on 4 vCPUs (AMD EPYC).", "Together these used 17 vCPU-hours."]}}